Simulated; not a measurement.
{"formula": "CdWF6", "space_group": "C2/m", "property": "magnetic ground state among collinear orders", "method": {"name": "r²SCAN+U+rVV10 (U = 3 eV on W)", "program": "dft", "known_error": "On oxides and halides with a U in our tests, it told rightly whether a magnet has a net moment or is an antiferromagnet in 158 of 184, missed measured ordered moments by 0.3 μB on average, and gave an order to 10 of 11 that really have none. Its competing phases and elements may have used any of our builds. Put on one zero, their energies agreed within 0.13 meV per atom in nine of ten, but about one magnetic run in fifty ended in another state."}, "notes": ["The moments are spins alone, and a site's is that within a sphere whose radius is about 0.4 of its atom's shortest bond. That holds only a third to three quarters of a 4d or 5d ion's spin.", "The values with spin–orbit coupling rest on a further run, with no atom moved and the spins started along c. All the others leave it out.", "The magnetic orders were compared without spin–orbit coupling, which is strong on W, and can change which is lowest."], "caution": "Some of these results are doubtful; see the notes after them.", "values": {"magnetic_order": "ferromagnetic", "kind_of_order_is_decided_in_this_method": false, "net_moment_μB_per_formula_unit": 2.0, "magnetisation_T": 0.21, "site_moments_μB": {"W": 0.91}, "with_spin_orbit": {"sizes_of_spin_moments_μB": {"W": 0.89}, "net_spin_moment_μB_per_formula_unit": 1.96}, "without_it_on_the_same_k_points": {"sizes_of_spin_moments_μB": {"W": 0.91}, "net_spin_moment_μB_per_formula_unit": 2.0}, "list_of_orders": [{"order": "spins opposed in half of the W–W pairs at 4.77 Å and none at 5.33 Å", "energy_meV_per_magnetic_atom": -0.1}, {"order": "parallel spins", "energy_meV_per_magnetic_atom": 0}, {"order": "spins opposed in none of the W–W pairs at 4.77 Å and all at 5.33 Å", "energy_meV_per_magnetic_atom": 0.1}, {"order": "spins opposed in all of the W–W pairs at 4.77 Å and none at 5.33 Å", "energy_meV_per_magnetic_atom": 0.2}]}, "structure": {"cell": {"a": 5.374, "b": 7.889, "c": 5.326, "beta": 100.45}, "sites": [["Cd", "2a", 0, 0, 0], ["W", "2d", 0, 0.5, 0.5], ["F", "4i", 0.2263, 0, 0.694], ["F", "8j", 0.1997, 0.343, 0.7528]], "relaxed_in": "r²SCAN+U+rVV10 (U = 3 eV on W)", "starting_structure": "a calculated one from the Alexandria database"}, "ground_state": {"method": "r²SCAN+U+rVV10", "program": "dft", "energy_above_hull_meV_per_atom": 29}, "notes_on_the_results": {"notes": ["By their coarse meshes of k-points, the list's energies can be several meV off.", "The lowest orders that were compared lie within 1 meV per magnetic atom of each other, so in this method the crystal would order only below about 10 K, if at all, unless other pairs of spins couple more strongly.", "The crystal lies 29 meV per atom above another structure of this formula, one built by analogy with a form of ZnWF₆, in space group R-3.", "The magnetic order is undecided, since the lowest states are too close to rank with confidence. One of them has opposed spins and no net moment, and the values are for another.", "No state is clearly lower than this one, of those found from 11 collinear starts. The list's distances and energies, per W, are from rougher runs with fewer k-points, on the structure relaxed from parallel spins. With the full k-points, and relaxed only where that promised a gain, the best other state lies 0.1 meV per W lower. That is so slight that parallel spins are shown by convention. The gap depends on the order: in r²SCAN+U+rVV10 and on the same k-points, another state, with opposed spins and no net moment, has a gap that is 0.09 eV wider. The list leaves out further states, from +0.3 up.", "The electrons with a U may settle in several states, and this is the lowest that a search found in this cell.", "The gap in r²SCAN+U+rVV10 may be too narrow, but a U on Mo or W can also open a gap in a crystal that is really a metal."]}}